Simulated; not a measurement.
{"formula": "Ti3Fe", "space_group": "Cmcm", "property": "relaxed structure and formation energy", "method": {"name": "r²SCAN", "program": "dft", "known_error": "On magnetic metals in our tests, it missed measured formation enthalpies by 0.08 eV per atom and volumes by 2% on average. Its competing phases and elements may have used any of our builds. Put on one zero, their energies agreed within 0.13 meV per atom in nine of ten, but about one magnetic run in fifty ended in another state."}, "notes": ["A learned potential took the relaxation's first steps, and DFT finished it. No distortion of lower symmetry was looked for, except any that an order of spins or orbitals brings, so the crystal may be unstable against one.", "The hull is built from a list of measured and predicted phases of these elements, in the same method. Most of those were relaxed by a learned potential and then loosely by DFT, which in a few left the potential's cell as it was.", "In our tests the cohesive energies of 22 transition metals missed by 0.4 eV per atom on average, and a compound carries its elements' errors in proportion.", "The states at the Fermi level are averaged over about 0.1 eV.", "A label such as Ti1 counts that element's sites, in the structure's order.", "The formation energy is relative to ω-Ti (lower in r²SCAN than its usual form) and ferromagnetic bcc Fe.", "r²SCAN puts the magnetic metals Cr, Fe and Co too low in energy beside many of their compounds, so one that has been made can seem unstable, most of all where that element is among its competing phases. In our tests, the formation energies of CoSb, Co₂P, Zr₂Co, HfCo₂, FeGe, FeSi and Cr₃Si lay about 0.1 to 0.2 eV per atom above measured ones, but those of Pt's alloys with Cr or Fe (CrPt₃, FePt, FePt₃ and Fe₃Pt) lay about as far below.", "r²SCAN can give a metal moments that are too large, or that the real one lacks, and can choose the wrong order."], "structure": {"cell": {"a": 3.013, "b": 10.16, "c": 8.173}, "sites": [["Ti", "4c", 0, 0.0645, 0.25], ["Ti", "8f", 0, 0.366, 0.0583], ["Fe", "4c", 0, 0.7602, 0.25]], "relaxed_in": "r²SCAN", "before_relaxation": {"source": "a calculated one from the Alexandria database", "space_group": "Cmcm", "cell": {"a": 2.974, "b": 10.073, "c": 8.284}, "sites": [["Ti", "4c", 0, 0.0677, 0.25], ["Ti", "8f", 0, 0.3649, 0.0566], ["Fe", "4c", 0, 0.7629, 0.25]]}}, "values": {"formation_energy_eV_per_atom": -0.016, "energy_above_hull_meV_per_atom": 98, "cohesive_energy_eV_per_atom": 4.7, "band_gap_eV": 0.0, "states_at_fermi_level_per_eV_per_atom": 1.12, "unenhanced_sommerfeld_coefficient_mJ_per_K2_per_mol_of_atoms": 2.64, "density_g_per_cm3": 5.3, "volume_Å3_per_atom": 15.64, "magnetic_order": "antiferromagnetic", "kind_of_order_is_decided_in_this_method": true, "net_moment_μB_per_formula_unit": 0.0, "dimensions_of_bonding": 3, "is_polar": false, "nearest_neighbours_Å": {"Ti–Fe": 2.42}, "neighbours": {"Ti1": "3 Fe (2 at 2.49 and 1 at 3.09 Å, the nearest two 74° apart) and 10 Ti (4 at 2.97, 2 at 3.01 and 4 at 3.02 Å)", "Ti2": "3 Fe (2 at 2.42 and 1 at 2.83 Å, the nearest two 77° apart) and 10 Ti at 2.88 to 3.13 Å", "Fe": "9 Ti (6 at 2.42 to 2.49 and 3 at 2.83 to 3.09 Å) and 2 Fe at 3.01 Å"}, "lowest_mixture_of_other_formulas": [{"formula": "TiFe", "space_group": "Pm-3m", "share_of_atoms": 0.5, "formation_energy_eV_per_atom": -0.228, "structure_is_from": "the Materials Project"}, {"formula": "Ti", "share_of_atoms": 0.5}], "energy_above_that_mixture_meV_per_atom": 98}, "notes_on_the_results": {"notes": ["Another structure of this formula, one from Alexandria in space group Immm, lies 62 meV per atom below the crystal. That structure has a formation energy of −0.077 eV per atom and 15.1 Å³ per atom, and is listed with 4 atoms in its primitive cell. On its own mesh of k-points, that structure's gap is zero in r²SCAN.", "The relaxed crystal is itself among the listed phases, one built by analogy with a form of Zr₃Fe."]}, "run_times": {"relaxation_and_ground_state": ["The learned potential PET-OMat, first guess at the structure, which DFT may not use (8 atoms): 10 s on 4 vCPUs (AMD EPYC).", "r²SCAN single point, 11 runs (8 atoms): from 16 s (432 k-points, light settings) to 57 s (432 k-points, spin-polarised, light settings) on 4 vCPUs (Intel Xeon), summing to 6.5 min.", "r²SCAN single point, 21 runs (spin-polarised): from 7 s (16 atoms, 216 k-points, light settings) to 91 s (32 atoms, 144 k-points, light settings) on 16 vCPUs, summing to 11 min.", "r²SCAN relaxation, 8 runs (spin-polarised): from 12 s (16 atoms, 162 k-points, 4 steps) to 67 s (8 atoms, 324 k-points, 6 steps) on 16 vCPUs, summing to 4.1 min.", "r²SCAN single point (8 atoms, 324 k-points, spin-polarised, light settings): 87 s on 4 vCPUs (Intel Xeon).", "r²SCAN single point, 2 runs (spin-polarised, light settings): 72 s (16 atoms, 240 k-points) and 90 s (8 atoms, 480 k-points) on 16 vCPUs (AMD EPYC).", "r²SCAN single point with band energies (16 atoms, 400 k-points, bands at 179 k-points, spin-polarised): 31 s on 16 vCPUs (AMD EPYC).", "Together these used 5.4 vCPU-hours."]}}